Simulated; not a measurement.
{"formula": "VCl2", "space_group": "P-3m1", "property": "relaxed structure and ground state", "method": {"name": "r²SCANh", "program": "dft", "in_general": "The crystal is relaxed with density functional theory in a plane-wave PAW code, using r²SCANh, a hybrid of r²SCAN with a tenth of exact exchange, with spin. DFT starts from a learned potential's guess (PET-MAD or PET-OMat) where that lies near the starting structure, and from the starting structure too where the guess goes far. A few collinear magnetic orders are tried wherever a moment survives, and the relaxation keeps the starting symmetry unless such an order lowers it. All this is at 0 K, for perfectly ordered crystals, without zero-point energy, spin–orbit coupling, a Hubbard U or long-range dispersion forces. Here r²SCAN relaxes each crystal first and searches its magnetic orders. r²SCANh then relaxes it again on a coarser k-mesh, and its energy is corrected to the usual mesh by the change that r²SCAN shows between the two. That leaves an error of about 2 meV per atom in an insulator, and up to 20 in a metal. Where both functionals give a crystal no moments and a gap of over 0.15 eV, and r²SCAN shows that the coarser mesh displaces its structure, that is corrected in the same way."}, "values": {"volume_Å3_per_atom": 22.69, "density_g_per_cm3": 2.97, "band_gap_eV": 3.88, "least_direct_gap_eV": 3.88, "magnetic_order": "antiferromagnetic", "net_spin_moment_μB_per_formula_unit": 0.0, "largest_atomic_spin_moment_μB": 2.48}, "structure": {"cell": {"a": 3.592, "c": 6.092}, "sites": [["V", "1a", 0, 0, 0], ["Cl", "2d", "1/3", "2/3", 0.2268]], "relaxed_in": "r²SCANh", "starting_structure": "a calculated one from the Materials Project", "before_relaxation": {"space_group": "P-3m1", "cell": {"a": 3.639, "c": 6.091}, "sites": [["V", "1a", 0, 0, 0], ["Cl", "2d", "1/3", "2/3", 0.2217]]}}, "measured": ["Measured at an unlisted temperature: a = 3.600 Å and c = 5.830 Å (Acta Chemica Scandinavica 13, 2146, 1959; COD 1528165). The relaxed volume is 4.0% larger. Only the cell is compared, since that entry's coordinates are uncertain."], "notes_on_the_results": {"notes": ["Relaxed VCl₂: space group P-3m1, 3 atoms in the primitive cell, 22.69 Å³ per atom, 2.97 g/cm³", "Neighbours: V has 6 Cl at 2.49 Å [VCl₆ octahedron]. Cl has 3 V at 2.49 Å. The shortest V–V distance is 3.59 Å.", "The strongest bonds, judged by their lengths, form layers, and the shortest contact between those is Cl–Cl at 3.92 Å.", "Formation energy: −1.948 eV per atom, from bcc V (space group Im-3m) and Cl₂ molecules.", "Magnetism: antiferromagnetic, with no net moment. Spins are opposed in 2/3 of the V–V pairs at 3.59 Å. The moments within atomic spheres, whose radii are about 0.4 of each atom's shortest bond and so grow with it, are V ±2.48 μB. r²SCAN searched the magnetic orders from nine collinear starts, and its best with opposed spins was then relaxed in r²SCANh, as were parallel spins. In r²SCANh it lies 33 meV per V below them. In r²SCAN itself, the best order with opposed spins lies 48 meV per V below parallel spins.", "This order strains the crystal by up to 0.7% and shifts atoms by up to 0.03 Å, which is averaged out in the structure above.", "r²SCAN had relaxed the crystal to 22.45 Å³ per atom.", "Band gap (r²SCANh): 3.88 eV, direct. That is in the zone of the magnetic cell, which is 4 times as large as the crystal's primitive cell and folds its bands. On this structure r²SCAN's gap is 2.52 eV, and direct."]}, "run_times": {"this_calculation": ["r²SCAN single point, 14 runs: from 4 s (3 atoms, 192 k-points, spin-polarised) to 17 s (12 atoms, 48 k-points, spin-polarised, light settings) on 4 vCPUs (Intel Xeon), summing to 1.8 min.", "r²SCAN single point, 2 runs (12 atoms, spin-polarised): 4 s (48 k-points, light settings) and 9 s (126 k-points) on 16 vCPUs (Intel Xeon).", "r²SCAN relaxation, 3 runs (spin-polarised): from 9 s (3 atoms, 196 k-points, 7 steps) to 27 s (6 atoms, 64 k-points, 8 steps) on 4 vCPUs (Intel Xeon), summing to 46 s.", "r²SCAN relaxation, 3 runs (spin-polarised): from 8 s (12 atoms, 36 k-points, 7 steps) to 13 s (12 atoms, 288 k-points, 2 steps) on 16 vCPUs, summing to 33 s.", "r²SCANh single point, 2 runs (spin-polarised): 12 s (3 atoms, 192 k-points) and 21 s (12 atoms, 48 k-points) on 16 vCPUs (AMD EPYC).", "PBEsol+U single point, 2 runs (spin-polarised): 7 s (3 atoms, 48 k-points) and 10 s (12 atoms, 8 k-points) on 4 vCPUs (Intel Xeon).", "r²SCANh single point, 2 runs (spin-polarised): 27 s (3 atoms, 192 k-points) and 3.0 min (12 atoms, 48 k-points) on 16 vCPUs (Intel Xeon).", "r²SCANh relaxation, 2 runs (spin-polarised): 21 s (3 atoms, 192 k-points, 4 steps) and 2.9 min (12 atoms, 48 k-points, 6 steps) on 16 vCPUs (Intel Xeon).", "r²SCAN single point with band energies, 3 runs (12 atoms, 126 k-points, spin-polarised): from 8 s (bands at 15 k-points) to 17 s (bands at 77 k-points) on 16 vCPUs, summing to 35 s.", "r²SCANh single point with band energies (12 atoms, 36 k-points, bands at 6 k-points, spin-polarised): 54 s on 16 vCPUs (Intel Xeon).", "Together these used 2.7 vCPU-hours."]}}